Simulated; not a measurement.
{"formula": "PbO2", "space_group": "P4_2/mnm", "property": "relaxed structure and ground state", "method": {"name": "r²SCAN+rVV10", "program": "dft", "spin_orbit_shift_from": {"band gap": "r²SCAN+rVV10+SOC", "formation energy": "r²SCAN+rVV10+SOC"}, "in_general": "The crystal is relaxed with density functional theory in a plane-wave PAW code, using r²SCAN+rVV10, with spin. That is r²SCAN, a meta-GGA functional, with the nonlocal rVV10 term for dispersion forces. DFT starts from a learned potential's guess (PET-MAD or PET-OMat) where that lies near the starting structure, and from the starting structure too where the guess goes far. A few collinear magnetic orders are tried wherever a moment survives, and the relaxation keeps the starting symmetry unless such an order lowers it. All this is at 0 K, for perfectly ordered crystals, without zero-point energy, spin–orbit coupling or a Hubbard U."}, "values": {"volume_Å3_per_atom": 13.96, "density_g_per_cm3": 9.49, "formation_energy_eV_per_atom": -1.026, "cohesive_energy_eV_per_atom": 3.96, "band_gap_eV": 0.0, "formation_energy_with_spin_orbit_eV_per_atom": -0.941, "band_gap_with_spin_orbit_eV": 0.0, "magnetic_order": "none"}, "structure": {"cell": {"a": 4.958, "c": 3.406}, "sites": [["Pb", "2a", 0, 0, 0], ["O", "4f", 0.3071, 0.3071, 0]], "relaxed_in": "r²SCAN+rVV10", "starting_structure": "a measured one from the Crystallography Open Database", "before_relaxation": {"space_group": "P4_2/mnm", "cell": {"a": 4.958, "c": 3.388}, "sites": [["Pb", "2a", 0, 0, 0], ["O", "4f", 0.3072, 0.3072, 0]]}}, "measured": ["Measured at an unlisted temperature: a = 4.958 Å and c = 3.388 Å (Bolzan et al., Acta Crystallographica B, 1997; COD 9014175). The relaxed volume is 0.5% larger. In the measured cell, the relaxed fractional coordinates put every atom within 0.01 Å of its measured place."], "notes_on_the_results": {"notes": ["Relaxed PbO₂: space group P4_2/mnm, 6 atoms in the primitive cell, 13.96 Å³ per atom, 9.49 g/cm³", "Neighbours: Pb has 6 O (2 at 2.15 and 4 at 2.17 Å) [PbO₆ octahedron, angles 77 to 103°]. O has 3 Pb (1 at 2.15 and 2 at 2.17 Å). The shortest Pb–Pb distance is 3.41 Å.", "Formation energy: −1.026 eV per atom, from fcc Pb (space group Fm-3m) and O₂ molecules.", "Magnetism: no moments survive from a start with parallel spins.", "Band gap (r²SCAN+rVV10): none, or under 0.05 eV, as the valence and conduction bands touch or nearly do. The density of states at the Fermi level, averaged over about 0.1 eV, is 0.04 per eV per atom.", "Band gap in r²SCAN+rVV10, with spin–orbit coupling: none, as the valence and conduction bands touch. Without it there is none, as they touch. The coupling raises the density of states at the Fermi level by 0.01 per eV per atom, to 0.05.", "In r²SCAN+rVV10 the coupling raises the formation energy by 0.085 eV per atom, to −0.941."]}, "run_times": {"this_calculation": ["r²SCAN+rVV10 single point, 5 runs (6 atoms): from 4 s (128 k-points, light settings) to 10 s (980 k-points) on 4 vCPUs (Intel Xeon), summing to 32 s.", "r²SCAN+rVV10 relaxation (6 atoms, 192 k-points, 6 steps): 11 s on 4 vCPUs (Intel Xeon).", "r²SCAN+rVV10 single point with band energies, 3 runs (6 atoms, 504 k-points): from 7 s (bands at 22 k-points) to 11 s (bands at 250 k-points) on 4 vCPUs (Intel Xeon), summing to 26 s.", "r²SCAN+rVV10 single point with band energies (6 atoms, 504 k-points, bands at 776 k-points): 9 s on 16 vCPUs (Intel Xeon).", "r²SCAN+rVV10 single point with density of states (6 atoms, 250 k-points, 2,000-point k-mesh for the density of states): 9 s on 4 vCPUs (Intel Xeon).", "r²SCAN+rVV10+SOC single point with density of states (6 atoms, 250 k-points, 2,000-point k-mesh for the density of states): 22 s on 16 vCPUs (Intel Xeon).", "r²SCAN+rVV10+SOC single point with band energies (6 atoms, 250 k-points, bands at 12 k-points): 9 s on 4 vCPUs (Intel Xeon).", "Together these used 14 vCPU-minutes."]}}